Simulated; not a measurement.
{"formula": "K2CeTeO6", "space_group": "Fm-3m", "property": "band gap", "method": {"name": "HSE06, without phonons or spin–orbit coupling, but for the values that name the coupling", "program": "dft", "known_error": "In our three tests on gaps that end in an empty f level, HSE06 without spin–orbit coupling lay 0 to 1.1 eV above the measured optical gap."}, "notes": ["The change that spin–orbit coupling makes to the gap is from HSE06 made self-consistent with it."], "structure": {"cell": {"a": 8.327}, "sites": [["K", "8c", 0.25, 0.25, 0.25], ["Ce", "4a", 0, 0, 0], ["Te", "4b", 0.5, 0.5, 0.5], ["O", "24e", 0.2679, 0, 0]], "relaxed_in": "r²SCAN", "starting_structure": "a calculated one from the Alexandria database"}, "values": {"band_gap_eV": 3.34, "gap_type": "indirect", "valence_top_at": "Γ", "conduction_bottom_at": "L", "least_direct_gap_eV": 3.51, "least_direct_gap_at": "Γ", "band_gap_with_spin_orbit_eV": 3.3, "least_direct_gap_with_spin_orbit_eV": 3.41}, "ground_state": {"method": "r²SCAN", "program": "dft", "energy_above_hull_meV_per_atom": 0, "band_gap_eV": 1.93, "band_gap_with_spin_orbit_eV": 1.85, "magnetic_order": "none"}, "run_times": {"this_property": ["HSE06 single point (10 atoms, 4×4×4 k-mesh): 11 s on 16 vCPUs (AMD EPYC).", "HSE06 single point with band energies (10 atoms, 3×3×3 k-mesh, bands at 2 k-points): 15 s on 16 vCPUs (AMD EPYC).", "HSE06+SOC single point with band energies (10 atoms, 3×3×3 k-mesh, bands at 2 k-points): 47 s on 16 vCPUs (AMD EPYC).", "Together these used 19 vCPU-minutes."]}}